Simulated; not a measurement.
{"formula": "KLiZrO3", "space_group": "Cmcm", "property": "Bader charges", "method": {"name": "r²SCAN, with Bader's analysis of the density", "program": "our DFT code", "known_error": "In our tests on over 100 crystals, our DFT code's and VASP's mean charges of an element differed by 0.01 e in the median, and by about 0.3 e at most, in perchlorates, where our DFT code's match a calculation with all the electrons."}, "notes": ["A Bader charge is not an oxidation state: in a salt it's usually smaller, and in an alloy it also counts how the atoms share the space.", "Our own script averages the atoms' charges, and gives any maximum of the density on a bond between two like atoms of a non-metal or metalloid to those atoms.", "The remaining notes are on the crystal's structure and ground state.", "The gap in r²SCAN is typically 20 to 30% too narrow, by our tests."], "structure": {"cell": {"a": 3.271, "b": 11.852, "c": 8.4}, "sites": [["K", "4c", 0, 0.2732, 0.25], ["Li", "4c", 0, 0.553, 0.25], ["Zr", "4a", 0, 0, 0], ["O", "4c", 0, 0.9684, 0.25], ["O", "8f", 0, 0.3903, 0.5446]], "relaxed_in": "r²SCAN", "starting_structure": "a calculated one from the Alexandria database"}, "values": {"mean_charges_e": {"K": 0.85, "Li": 0.86, "Zr": 2.6, "O": -1.44}, "mean_basin_volumes_Å3": {"K": 19.1, "Li": 2.6, "Zr": 10.4, "O": 16.4}}, "ground_state": {"method": "r²SCAN", "program": "our DFT code", "energy_above_hull_meV_per_atom": 18, "magnetic_order": "none"}, "run_times": {"this_property": ["Our DFT code, r²SCAN single point with Bader charges (12 atoms, 288 k-points): 17 s on 4 vCPUs (Intel Xeon)."]}}